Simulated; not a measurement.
{"property": "XPS core-level shifts at a defect", "host": "bixbyite In₂O₃", "formula": "In2O3", "space_group": "Ia-3", "defect": "Ge on a site of In next to N on a site of O", "symbol": "Ge_In–N_O(0)", "charge": 0, "series": ["Core-level shifts of N in bixbyite In₂O₃", "Core-level shifts of Ge in bixbyite In₂O₃", "Core-level shifts of the host's atoms around a guest on a site of In next to N on a site of O in bixbyite In₂O₃"], "method": "Every value is calculated by DFT, and not measured, in the plane-wave PAW program VASP 6.6.1. The cell has 160 sites, on a lattice from r²SCAN in our DFT code, with one mean-value k-point, a cutoff of 410 eV, a finer grid for the density than usual and the PAW files Ge_d_GW, In_d, N and O. The start is the lowest state of this charge in an earlier search of many sites, shapes and spins, in r²SCAN and HSE06. Its relaxation is in the meta-GGA r²SCAN, as a closed shell. That state's bonds, charges and core levels are used to choose at most three atoms, within 5.5 Å of the defect. On that structure, r²SCAN, the screened hybrid HSE06 and the GGA PBEsol give each one's binding energy as the difference of two total energies (ΔSCF), without and with a whole core hole. Its electron leaves the cell, the valence electrons relax, and the atoms and the other core electrons are held. The hole has no spin, and there is no spin–orbit coupling. Such an energy holds a constant of the PAW file, so only its shift is given, from a reference in the same supercell. Our own code aligns each cell with the perfect one by its far atoms' core levels, and takes out the potential of a charged defect's images, as Kumagai and Oba's point charges (Phys. Rev. B 89, 195205) in the crystal's calculated static permittivity. Bader charges are from critic2, with the smooth valence density summed in the whole density's basins, so they can differ from all-electron ones. The warm-ups start from neutral atoms' density, which in a charged cell draws a harmless warning from VASP's mixer (BRMIX).", "definitions": "A positive shift is to a higher binding energy. It's that between two peaks of one sample, with one Fermi level, in the limit of few defects. A defect that moves the Fermi level also moves all the peaks together, which isn't counted. A charged defect's own potential is counted, with no screening by free carriers or by a nearby defect of the other sign. The initial-state part is from the Kohn–Sham core level in the ground state, and the screening part is the rest, which is negative where the electrons screen the hole better than at the reference. The final state is the one that an SCF with a closed shell reached, and there are no satellites, widths or intensities. Few atoms lie beside a dilute defect, so a shift doesn't show that its peak could be seen. A small v is a vacancy.", "lab_check": "This method missed its lab check, whose mark was a mean miss of 25%. On 36 shifts of a host's atom with one or two known bonds changed, r²SCAN's mean miss was 0.63 eV, or 56% of the measured shifts' mean size (59% in HSE06 and 52% in PBEsol). Of the 34 that were measured at 0.3 eV or more, it gave 33 the right sign and 1 almost no shift, but it gave the smaller shift of Si–H in silicon the wrong sign. All are lines of O, C, Si, Ge or As, so no metal's line was checked, and none was measured at a lone defect in a bulk crystal. They are of the same bond at a surface, at an interface or in a film, where its strain, screening and charge differ. Our shift was too large in 13 of the 14 where our defect was charged (mostly O–H), and too small in 15 of the 22 where it was neutral. On 6 shifts between two forms of a guest, mostly in heavily doped or implanted samples, r²SCAN's mean miss was 2.55 eV (89%), with every sign right. Most of that miss is from two shifts in SiO₂ between forms of opposite charge, which it made about 2.5 times too large.", "known_error": "In our tests in r²SCAN, a cell about twice as large moved 35 shifts at 16 charged defects by a mean 0.02 eV (1.5% of their mean size) and at most 0.08, and 12 shifts at 6 neutral ones by a mean 0.04 eV (6%) and at most 0.15, at a deep defect in silicon. A cutoff of 600 eV with harder PAW files for the light elements moved 20 shifts by a mean 0.01 eV (0.7%). Like atoms' core levels in the perfect cells differ by up to 0.04 eV, and mostly by under 0.01, so a shift of under 0.1 eV means little. Searching 61 defects again, with three times the random moves, found a lower state at 7 of their 183 stable charges (4%).", "lines": [{"line": "N 1s", "atom": "N1", "which": "the defect's own N", "neighbours_in_r²SCAN": "1 Ge at 1.92 Å and 3 In at 2.15 to 2.20 Å", "Bader_charge_in_r²SCAN_e": -1.51, "against": "the line of N_O(-1) in the same crystal", "shift_eV": {"r²SCAN": 0.72, "HSE06": 0.74, "PBEsol": 0.67}, "agreement_between_methods": "The three methods agree on the sign. They span 0.07 eV, or 10% of their mean size.", "parts_in_r²SCAN_eV": {"initial_state": 0.66, "screening": 0.06}, "alignment_and_images_included_in_r²SCAN_eV": 0.21, "reference_sites_in_r²SCAN": [{"neighbours": "4 In at 2.09 to 2.16 Å", "Bader_charge_e": -1.51}]}, {"line": "Ge 2p", "atom": "Ge2", "which": "the defect's own Ge", "neighbours_in_r²SCAN": "1 N at 1.92 Å and 5 O at 1.98 to 2.01 Å", "Bader_charge_in_r²SCAN_e": 2.35, "against": "the line of Ge_In(+1) in the same crystal", "shift_eV": {"r²SCAN": -0.71, "HSE06": -0.72, "PBEsol": -0.65}, "agreement_between_methods": "The three methods agree on the sign. They span 0.07 eV, or 10% of their mean size.", "parts_in_r²SCAN_eV": {"initial_state": -0.59, "screening": -0.12}, "alignment_and_images_included_in_r²SCAN_eV": -0.28, "reference_sites_in_r²SCAN": [{"neighbours": "6 O at 1.95 Å", "Bader_charge_e": 2.45}]}, {"line": "In 3d", "atom": "In8", "which": "the In whose bonds the defect changes most, or one of several such, which is on or near a site of its own, 2.1 Å from the nearest part of the defect", "neighbours_in_r²SCAN": "1 N at 2.15 Å and 5 O at 2.15 to 2.26 Å", "Bader_charge_in_r²SCAN_e": 1.87, "against": "the line of In on the same kind of site in the perfect crystal", "shift_eV": {"r²SCAN": -0.27, "HSE06": -0.29, "PBEsol": -0.24}, "shift_from_the_mean_line_of_all_its_sites_eV": {"r²SCAN": -0.26, "HSE06": -0.27, "PBEsol": -0.23}, "agreement_between_methods": "The three methods agree on the sign. They span 0.05 eV, or 19% of their mean size.", "parts_in_r²SCAN_eV": {"initial_state": -0.16, "screening": -0.11}, "alignment_and_images_included_in_r²SCAN_eV": -0.07, "reference_sites_in_r²SCAN": [{"share": 0.25, "neighbours": "6 O at 2.18 Å", "Bader_charge_e": 1.94, "shift_from_the_mean_eV": -0.04}, {"is_this_atom's": true, "share": 0.75, "neighbours": "6 O at 2.13 to 2.23 Å", "Bader_charge_e": 1.94, "shift_from_the_mean_eV": 0.01}]}], "structure_in_r²SCAN": {"shape": "One N lies on a 4-fold site of O, with 1 Ge at 1.92 Å, 3 In at 2.15 to 2.20 Å and 2 O at 2.68 to 2.70 Å. One Ge lies on a 6-fold site of In, with 1 N at 1.92 Å and 5 O at 1.98 to 2.01 Å. Those two atoms are 1.92 Å apart. The site of In that holds Ge is of kind 1 of 2, which has 6 O at 2.18 Å in the perfect crystal.", "largest_force_eV_per_Å": 0.02, "nearest_and_most_shifted_atoms": {"columns": "atom, x, y and z (Å from the defect's middle), Bader charge (e), and initial-state shift (eV; Ge 2p, In 3d, N 1s and O 1s) from its own site in the perfect crystal, or for one of the defect's own atoms from its reference", "rows": ["N1 0.409 -0.617 -0.613 -1.51 +0.66", "Ge2 -0.409 0.617 0.613 +2.35 -0.59", "O3 0.833 1.983 -0.111 -1.29 +0.01", "O4 0.796 -0.131 2.014 -1.29 +0.01", "O5 -1.707 1.479 -0.635 -1.29 +0.17", "O6 -1.741 -0.606 1.474 -1.29 +0.17", "O7 -1.230 1.926 1.901 -1.28 +0.20", "In8 -0.445 -1.829 -2.168 +1.87 -0.16", "In9 2.034 -1.489 0.576 +1.87 -0.13", "In10 1.710 0.647 -1.849 +1.87 -0.10", "O11 0.982 -0.679 -3.489 -1.29 -0.20", "O12 3.339 -0.290 -0.801 -1.29 -0.16", "O13 -1.422 -3.045 -0.683 -1.29 -0.11", "O14 -1.802 -0.284 -3.033 -1.29 -0.08", "In15 -0.396 -1.843 2.816 +1.93 +0.08", "In16 -0.449 3.167 -1.493 +1.93 +0.09", "In17 -2.929 2.811 0.681 +1.93 +0.15", "O18 -4.117 1.623 2.081 -1.29 +0.16"]}, "references": {"Ge_In(+1)": "One Ge lies on a 6-fold site of In, with 6 O at 1.95 Å. The site of In that holds Ge is of kind 1 of 2, which has 6 O at 2.18 Å in the perfect crystal.", "N_O(-1)": "One N lies on a 4-fold site of O, with 4 In at 2.09 to 2.16 Å."}, "primitive_cell_Å": ["5.0785 5.0785 5.0785", "5.0785 -5.0785 -5.0785", "-5.0785 5.0785 -5.0785"], "supercell_matrix": [[-1, 1, 0], [-1, -1, -2], [-1, -2, -1]], "nearest_image_Å": 14.4}, "run_times": ["r²SCAN relaxation in VASP, with core levels and a triplet's single point, 3 runs (160 atoms): 873 to 1,368 s each on 16 vCPUs (AMD EPYC).", "r²SCAN relaxation of the perfect cell in VASP, with core levels (160 atoms): 517 s on 16 vCPUs (AMD EPYC).", "r²SCAN single point in VASP, and its Bader charges in critic2, 4 runs (160 atoms): 509 to 1,088 s each on 16 vCPUs (AMD EPYC, Intel Xeon).", "r²SCAN single points without a core hole and with each, in VASP, from a semilocal warm-up, 5 runs (160 atoms): 1,294 to 3,185 s each on 16 vCPUs (AMD EPYC, Intel Xeon).", "HSE06 single point without a core hole, in VASP, from a semilocal warm-up, 4 runs (160 atoms): 2,086 to 2,904 s each on 16 vCPUs (AMD EPYC, Intel Xeon).", "HSE06 single point with a core hole, in VASP, from a semilocal warm-up, 8 runs (160 atoms): 1,573 to 2,976 s each on 16 vCPUs (AMD EPYC, Intel Xeon).", "PBEsol single points without a core hole and with each, in VASP, from a semilocal warm-up, 5 runs (160 atoms): 337 to 1,281 s each on 16 vCPUs (AMD EPYC).", "PBEsol single point without a core hole, in VASP, from a semilocal warm-up (160 atoms): 293 s on 16 vCPUs (Intel Xeon)."]}